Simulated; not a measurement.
{"formula": "Li5ThO5", "space_group": "C2/m", "property": "electric field gradients and quadrupole couplings", "method": {"name": "r²SCAN", "program": "dft", "known_error": "In our tests on 74 crystals, none a known magnet or with a U, 83 quadrupole couplings lay typically 10% from the measured ones, but small ones can be far off, and in four salts with nearly degenerate d orbitals Fe's Mössbauer splittings were mostly 1.6 to 3 times too large."}, "notes": ["The gradients are for atoms at rest. Vzz is the tensor's principal value of largest size. A coupling is the size of eQVzz/h, for the isotope's tabulated quadrupole moment Q (Stone, IAEA, INDC(NDS)-0833, 2021). A site's number counts its element's sites in the structure's order.", "Spin–orbit coupling is left out, which can move the gradients at and beside Th. In our tests it moved some heavy elements' by next to nothing, and Bi's in Bi₂Se₃ by over half.", "We haven't compared a gradient at Th with measurement, so the known error doesn't cover it.", "The gradients are those of the magnetic state, whose order, uneven filling of the orbitals or slight distortion can give a site a gradient or an asymmetry that the structure's symmetry forbids. Where it makes a site's atoms differ, the largest is given. An NQR line leaves out the hyperfine field of that order, which would split it.", "The remaining notes are on the crystal's structure and ground state.", "r²SCAN can give a metal moments that are too large, or that the real one lacks, and can choose the wrong order."], "caution": "Some of these results are doubtful; see the notes after them.", "structure": {"cell": {"a": 10.544, "b": 4.479, "c": 6.284, "beta": 116.26}, "sites": [["Li", "2a", 0, 0, 0], ["Li", "4i", 0.2729, 0, 0.1667], ["Li", "4i", 0.3119, 0, 0.6368], ["Th", "2c", 0, 0, 0.5], ["O", "2d", 0, 0.5, 0.5], ["O", "4i", 0.1445, 0, 0.3097], ["O", "4i", 0.1986, 0, 0.8262]], "relaxed_in": "r²SCAN", "starting_structure": "a guess, made by putting other elements into a known structure and scaling its cell"}, "values": {"sites": {"Li1": {"Vzz_1e21_V_per_m2": -0.66, "asymmetry": 0.08, "Vzz_axis": "towards a neighbouring O", "isotope": "7Li", "quadrupole_coupling_size_MHz": 0.64, "highest_NQR_line_MHz": 0.32}, "Li2": {"Vzz_1e21_V_per_m2": -0.17, "asymmetry": 0.57, "Vzz_axis": "at 27° to its shortest bond (to O)", "isotope": "7Li", "quadrupole_coupling_size_MHz": 0.16, "highest_NQR_line_MHz": 0.084}, "Li3": {"Vzz_1e21_V_per_m2": 0.1, "asymmetry": 0.31, "Vzz_axis": "at 57° to its shortest bond (to O)", "isotope": "7Li", "quadrupole_coupling_size_MHz": 0.092, "highest_NQR_line_MHz": 0.047}, "Th": {"Vzz_1e21_V_per_m2": 65.9, "asymmetry": 0.3, "isotope": "229Th", "quadrupole_coupling_size_MHz": 4957, "highest_NQR_line_MHz": 1462}, "O1": {"Vzz_1e21_V_per_m2": 0.54, "asymmetry": 0.84, "isotope": "17O", "quadrupole_coupling_size_MHz": 0.332, "highest_NQR_line_MHz": 0.09}, "O2": {"Vzz_1e21_V_per_m2": -2.7, "asymmetry": 0.58, "isotope": "17O", "quadrupole_coupling_size_MHz": 1.67, "highest_NQR_line_MHz": 0.474}, "O3": {"Vzz_1e21_V_per_m2": 7.05, "asymmetry": 0.02, "isotope": "17O", "quadrupole_coupling_size_MHz": 4.36, "highest_NQR_line_MHz": 1.31}}}, "ground_state": {"method": "r²SCAN", "program": "dft", "energy_above_hull_meV_per_atom": 192, "magnetic_order": "ferromagnetic", "kind_of_order_is_decided_in_this_method": false}, "notes_on_the_results": {"notes": ["At Th, O1, O2 and O3, a coarser mesh of k-points may change the gradient by up to a quarter, or by 0.04 × 10²¹ V/m² where it is small.", "Where the asymmetry is near 1, Vzz's sign and axis say little.", "The remaining notes are on the crystal's structure and ground state.", "The magnetic order is undecided, since the lowest states are too close to rank with confidence.", "The ground state's Fermi level lies about 0.4 eV below a gap of about 3.5 eV, with 1 hole between them for every 11 atoms. The crystal's carriers and moments are those of holes in its anions' p bands. A functional without exact exchange spreads such holes too far, and so can a hybrid on the same symmetric structure. A real crystal would probably trap them, on single anions or in bonds between two, and not be a magnetic metal."]}, "run_times": {"this_property": ["r²SCAN single point with electric field gradients, 2 runs (11 atoms, spin-polarised): 23 s (1,470 k-points) and 34 s (672 k-points) on 16 vCPUs."]}}